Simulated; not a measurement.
{"formula": "Fe2Co4Ge2C", "space_group": "I4/mmm", "property": "relaxed structure and formation energy", "method": {"name": "r²SCAN", "program": "dft", "known_error": "On magnetic metals in our tests, it missed measured formation enthalpies by 0.08 eV per atom and volumes by 2% on average. Its competing phases and elements may have used any of our builds. Put on one zero, their energies agreed within 0.13 meV per atom in nine of ten, but about one magnetic run in fifty ended in another state."}, "notes": ["A learned potential took the relaxation's first steps, and DFT finished it. No distortion of lower symmetry was looked for, except any that an order of spins or orbitals brings, so the crystal may be unstable against one.", "The hull is built from a list of measured and predicted phases of these elements, in the same method. Most of those were relaxed by a learned potential and then loosely by DFT, which in a few left the potential's cell as it was.", "In our tests the cohesive energies of 22 transition metals missed by 0.4 eV per atom on average, and a compound carries its elements' errors in proportion.", "The states at the Fermi level are averaged over about 0.1 eV.", "Our list of phases has no other structure of this formula, so none was compared.", "r²SCAN puts the magnetic metals Cr, Fe and Co too low in energy beside many of their compounds, so one that has been made can seem unstable, most of all where that element is among its competing phases. In our tests, the formation energies of CoSb, Co₂P, Zr₂Co, HfCo₂, FeGe, FeSi and Cr₃Si lay about 0.1 to 0.2 eV per atom above measured ones, but those of Pt's alloys with Cr or Fe (CrPt₃, FePt, FePt₃ and Fe₃Pt) lay about as far below.", "r²SCAN can give a metal moments that are too large, or that the real one lacks, and can choose the wrong order."], "values": {"formation_energy_eV_per_atom": 0.034, "energy_above_hull_meV_per_atom": 216, "cohesive_energy_eV_per_atom": 4.81, "band_gap_eV": 0.0, "states_at_fermi_level_per_eV_per_atom": 0.23, "unenhanced_sommerfeld_coefficient_mJ_per_K2_per_mol_of_atoms": 0.53, "density_g_per_cm3": 8.43, "volume_Å3_per_atom": 11.05, "magnetic_order": "antiferromagnetic", "kind_of_order_is_decided_in_this_method": true, "net_moment_μB_per_formula_unit": 0.0, "dimensions_of_bonding": 3, "is_polar": false, "nearest_neighbours_Å": {"Co–C": 1.89, "Fe–C": 1.95, "Co–Ge": 2.56}, "neighbours": {"Fe": "1 C at 1.95 Å, 8 Co (4 at 2.43 and 4 at 2.71 Å) and 4 Ge at 2.69 Å", "Co": "1 C at 1.89 Å, 4 Fe (2 at 2.43 and 2 at 2.71 Å), 4 Ge at 2.56 Å and 4 Co (2 at 2.67 and 2 at 2.70 Å)", "Ge": "8 Co at 2.56 Å and 4 Fe at 2.69 Å [cuboctahedron]", "C": "4 Co at 1.89 Å and 2 Fe at 1.95 Å [CCo₄Fe₂ octahedron]"}, "shortest_distances_of_other_pairs_Å": {"Fe–Fe": 3.0, "Ge–Ge": 3.45}, "lowest_mixture_of_other_formulas": [{"formula": "Co2FeGe", "space_group": "Fm-3m", "share_of_atoms": 0.889, "formation_energy_eV_per_atom": -0.205, "structure_is_from": "the Materials Project"}, {"formula": "C", "share_of_atoms": 0.111}], "energy_above_that_mixture_meV_per_atom": 216}, "structure": {"cell": {"a": 5.371, "c": 6.894}, "sites": [["Fe", "4e", 0, 0, 0.2822], ["Co", "8h", 0.2483, 0.2483, 0], ["Ge", "4d", 0, 0.5, 0.25], ["C", "2a", 0, 0, 0]], "relaxed_in": "r²SCAN", "before_relaxation": {"source": "a calculated one from the Alexandria database", "space_group": "I4/mmm", "cell": {"a": 5.115, "c": 7.358}, "sites": [["Fe", "4e", 0, 0, 0.2543], ["Co", "8h", 0.2578, 0.2578, 0], ["Ge", "4d", 0, 0.5, 0.25], ["C", "2a", 0, 0, 0]]}}, "notes_on_the_results": {"notes": ["The formation energy is relative to ferromagnetic bcc Fe, ferromagnetic fcc Co (lower in r²SCAN than its usual form), diamond Ge and graphite.", "It has no gap, as the valence and conduction bands overlap, by at least 0.34 eV."]}, "run_times": {"relaxation_and_ground_state": ["The learned potential PET-OMat, first guess at the structure, which DFT may not use (9 atoms): 7 s on 4 vCPUs (AMD EPYC).", "r²SCAN single point, 14 runs: from 9 s (9 atoms, 5×5×5 k-mesh, spin-polarised) to 42 s (9 atoms, 432 k-points, spin-polarised, light settings) on 4 vCPUs (AMD EPYC), summing to 5.4 min.", "r²SCAN single point, 9 runs (spin-polarised): from 11 s (18 atoms, 256 k-points, light settings) to 20 s (9 atoms, 432 k-points, light settings) on 16 vCPUs (AMD EPYC), summing to 2.3 min.", "r²SCAN relaxation, 4 runs (spin-polarised): from 15 s (9 atoms, 432 k-points, 7 steps) to 42 s (9 atoms, 384 k-points, 9 steps) on 16 vCPUs (AMD EPYC), summing to 90 s.", "r²SCAN single point (9 atoms, 432 k-points, spin-polarised, light settings): 94 s on 4 vCPUs (AMD EPYC).", "r²SCAN single point with band energies, 4 runs (18 atoms, 567 k-points, spin-polarised): from 23 s (bands at 38 k-points) to 56 s (bands at 368 k-points) on 16 vCPUs (AMD EPYC), summing to 2.2 min.", "Together these used 2.1 vCPU-hours."]}}